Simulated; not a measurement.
{"formula": "La5InTe8", "space_group": "I-4", "property": "spin–orbit splittings at the band edges", "method": {"name": "r²SCAN with spin–orbit coupling", "program": "dft", "known_error": "In our tests on 11 semiconductors with no atom heavier than tellurium, r²SCAN's split-off energies were typically 5% under the measured ones (in Carrier and Wei, arXiv:cond-mat/0403409), while its gaps are usually too narrow, and its spin splittings have had only one test against measurement (Sakano et al., arXiv:1205.3005)."}, "notes": ["The bands, and so the gap, were made self-consistent with spin–orbit coupling, with no atom moved.", "Coordinates of k are in the reciprocal axes of the conventional cell.", "The remaining notes are on the crystal's structure and ground state.", "Without spin–orbit coupling, a narrow gap in r²SCAN+rVV10 of a compound of Sb, Te, Hg or Tl can be too wide as well as too narrow."], "values": {"r²SCAN_gap_without_the_coupling_eV": 0.89, "r²SCAN_gap_with_the_coupling_eV": 0.88, "valence_top_at": "zone-boundary point k = (0.5, 0.5, 0)", "conduction_bottom_at": "Γ", "valence_spin_splitting_meV": 0, "valence_spin_splitting_coefficient_α_eV_Å": 0.17, "conduction_spin_splitting_meV": 0, "conduction_spin_splitting_coefficient_α_eV_Å": "under 0.05"}, "structure": {"cell": {"a": 9.718, "c": 9.682}, "sites": [["La", "2a", 0, 0, 0], ["La", "8g", 0.1297, 0.2473, 0.6214], ["In", "2c", 0, 0.5, 0.25], ["Te", "8g", 0.0753, 0.3223, 0.9421], ["Te", "8g", 0.0769, 0.1697, 0.2981]], "relaxed_in": "r²SCAN+rVV10", "starting_structure": "a guess, made by putting other elements into another crystal's structure, and relaxing or resizing it with learned potentials"}, "ground_state": {"method": "r²SCAN+rVV10", "program": "dft", "energy_above_hull_meV_per_atom": 20, "magnetic_order": "none"}, "notes_on_the_results": {"notes": ["Without the coupling, neither edge is a threefold level that lies clear of the other bands, so no split-off energy is given.", "Spins at the valence edge: the band's two branches lie within 1 meV of each other. Near the zone-boundary point k = (0.5, 0.5, 0) they part by 2αk, with a linear coefficient α of 0.17 eV Å roughly along [1 0 0], 0.09 along [0 0 1], and next to nothing at right angles to both. The spins mix Rashba's pattern with a radial one. Their component along any one axis makes up at most 74% of their squared length, with each direction of k weighted by its splitting squared. The points that are equivalent to it, or nearly, have other axes, and over them all the share is 40%. Rashba's pattern makes up 23% of the spins' squared length, with the same weights.", "Spins at the conduction edge: the band's two branches lie within 1 meV of each other. Near Γ they have no splitting that is linear in k, or one with a coefficient under 0.05 eV Å. The fit gives about 0.043, which is too small to be resolved here."]}, "run_times": {"this_property": ["r²SCAN single point, 2 runs (14 atoms): 16 s (3×3×3 k-mesh) and 43 s (96 k-points) on 4 vCPUs (AMD EPYC).", "r²SCAN single point with band energies (14 atoms, 4×4×4 k-mesh, bands at 42 k-points): 24 s on 16 vCPUs (AMD EPYC).", "r²SCAN single point with band energies, 2 runs (14 atoms, 4×4×4 k-mesh): 38 s (bands at 8 k-points) and 50 s (bands at 15 k-points) on 4 vCPUs (AMD EPYC).", "r²SCAN+SOC single point with band energies (14 atoms, 32 k-points, with a search for the band edges over many further k-points): 1.9 min on 16 vCPUs (AMD EPYC).", "Together these used 47 vCPU-minutes."]}}